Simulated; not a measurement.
{"formula": "Zr(AsO4)F", "space_group": "C2/m", "property": "band gap under pressure", "method": {"name": "r²SCAN, from cells of slightly less and more volume with the shape and atoms relaxed, at 0 K", "program": "dft", "known_error": "In our tests of r²SCAN on nine mostly stiff crystals without moments, the gap's dE/d ln V was on average 1.0 eV from the measured one and its dE/dP 7 meV per GPa, though a soft crystal's error per GPa can be many times that."}, "notes": ["The remaining notes are on the crystal's structure and ground state.", "The gap in r²SCAN is typically 20 to 30% too narrow, by our tests."], "caution": "Some of these results are doubtful; see the notes after them.", "structure": {"cell": {"a": 8.833, "b": 6.705, "c": 6.443, "beta": 107.53}, "sites": [["Zr", "4i", 0.2155, 0, 0.1188], ["As", "4i", 0.3501, 0, 0.7072], ["O", "4i", 0.231, 0, 0.4547], ["O", "4i", 0.4574, 0, 0.2646], ["O", "8j", 0.1956, 0.3145, 0.1406], ["F", "4i", 0.0247, 0, 0.8334]], "relaxed_in": "r²SCAN", "starting_structure": "a calculated one from the Alexandria database"}, "values": {"gap_slope_with_pressure_meV_per_GPa": null, "gap_slope_with_log_volume_eV": null, "least_direct_gap_slope_with_log_volume_eV": -7.64, "hydrostatic_bulk_modulus_GPa": 118}, "ground_state": {"method": "r²SCAN", "program": "dft", "energy_above_hull_meV_per_atom": 0, "band_gap_eV": 5.19, "magnetic_order": "none"}, "notes_on_the_results": {"notes": ["With 2% less and more volume (steps of 0.02 in ln V), and the shape and atoms relaxed, the pressure changes by +2.44 and −2.30 GPa, which is a bulk modulus of 118 GPa. Each 1% of volume changes a by 0.40%, b by 0.31% and c by 0.41%, and the angles too.", "The r²SCAN gap changes by +137 meV when squeezed and by −151 meV when stretched. Those make no single slope, as the top of the valence bands moves to another k-point when squeezed. The squeezed side alone gives a dE/d ln V of −6.83 eV and the stretched side −7.56, and neither counts as a result.", "The least direct gap changes by +154 meV when squeezed and by −152 meV when stretched, so its dE/d ln V is −7.64 eV and its dE/dP is 64.6 meV per GPa."]}, "run_times": {"this_property": ["r²SCAN relaxation in a fixed cell, 7 runs (14 atoms, 243 k-points): from 14 s (3 steps) to 29 s (6 steps) on 16 vCPUs (AMD EPYC), summing to 2.2 min.", "r²SCAN single point with band energies, 3 runs (14 atoms, 48 k-points, bands at 83 k-points): 7 to 8 s each on 16 vCPUs (AMD EPYC), summing to 23 s.", "Together these used 41 vCPU-minutes."]}}